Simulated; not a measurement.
{"formula": "LaPd6Sb4", "space_group": "P-6m2", "property": "Bader charges", "method": {"name": "r²SCAN, with Bader's analysis of the density", "program": "our DFT code", "known_error": "In our tests on over 100 crystals, our DFT code's and VASP's mean charges of an element differed by 0.01 e in the median, and by about 0.3 e at most, in perchlorates, where our DFT code's match a calculation with all the electrons."}, "notes": ["Sites are numbered by element in the order of the structure's list, and are given only where an element's atoms differ by 0.05 e or more.", "A Bader charge is not an oxidation state: in a salt it's usually smaller, and in an alloy it also counts how the atoms share the space.", "Our own script averages the atoms' charges, and gives any maximum of the density on a bond between two like atoms of a non-metal or metalloid to those atoms.", "Electrons between the atoms, as in an electride, count as an atom's unless the density has a maximum there.", "The values leave out spin–orbit coupling."], "structure": {"cell": {"a": 7.671, "c": 4.284}, "sites": [["La", "1a", 0, 0, 0], ["Pd", "3j", 0.5394, 0.4606, 0], ["Pd", "3k", 0.2042, 0.7958, 0.5], ["Sb", "1c", "1/3", "2/3", 0], ["Sb", "3k", 0.8098, 0.1902, 0.5]], "relaxed_in": "r²SCAN", "starting_structure": "a calculated one from the Alexandria database"}, "values": {"mean_charges_e": {"La": 1.54, "Pd": -0.37, "Sb": 0.17}, "charges_of_unlike_sites_e": {"Pd1": -0.29, "Pd2": -0.45, "Sb1": 0.39, "Sb2": 0.1}, "mean_basin_volumes_Å3": {"La": 22.7, "Pd": 18.6, "Sb": 21.0}}, "ground_state": {"method": "r²SCAN", "program": "our DFT code", "energy_above_hull_meV_per_atom": 49, "magnetic_order": "none"}, "run_times": {"this_property": ["Our DFT code, r²SCAN single point with Bader charges (11 atoms, 588 k-points): 46 s on 4 vCPUs (AMD EPYC)."]}}